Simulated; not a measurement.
{"material": "amorphous SiO₂/largely crystalline HfO₂ with an oxide layer of 75% Ge and 25% Zr", "family": "dipole layers between amorphous silica and largely crystalline hafnia", "design": {"dopant": "Zr", "codopant": "Ge", "share": 75}, "added_cations_1e14_per_cm2": {"Ge": 5.44, "Zr": 1.81}, "method": "Learned potentials made this structure. NEP89 quenched the two films, and PET-MAD relaxed them, and then, with every mass set to 25 u, melted the middle of the stack at 5000 K, held it at 3200 K for 4.5 ps, cooled it to 1400 K in 9 ps and then to 100 K, and relaxed it. r²SCAN at 500 eV (PAW, Γ point, dipole correction) then relaxed it for up to 12 steps, towards 0.12 eV/Å. Atoms tagged 0 stayed where the potentials put them, and those tagged 2 moved as one body. The undoped stacks' and crystalline oxides' values were calculated beforehand in the DFT code, with the same PAW files. A threshold shift is the vacuum step of a blank, which is the same stack with a layer of HfO₂, less this stack's.", "check_against_measurements": "This method missed its check: for six elements, differences between mean shifts were 0.32 V off, where 0.25 was allowed and predicting no change gives 0.44. That supports a large change's direction, and not its size. The other quantities are unchecked. No measured shift was compared for Ge. No measured shift was compared for Zr.", "limits": "There is no silicon channel, gate metal or fixed charge, and the layer was put at the interface by hand. The potentials have no explicit long-range electrostatics. PET-MAD's energies favour large dipoles more than r²SCAN's do, so it probably exaggerates differences between layers. The slab's free faces can set its gap. The melt's height is fixed by an assumed volume for each oxide, which the added thickness mostly repeats.", "note": "This is one small glass. Its step scatters from glass to glass by 0.6 to 1.2 V, depending on the layer, so only the mean of many is a prediction. A state's shares are as the DFT code divides it among the atoms, and another division would give other shares.", "zero_of_the_shifts": "The blank only adds HfO₂ to HfO₂, which should shift nothing, yet its vacuum step lies 0.26 ± 0.05 V from that of the stack with no layer, for an unknown cause. So the zero of these shifts is unsure by about that much, and those from the blank were mostly more negative than the measured ones. This layer's mean shift is negative from the blank and positive from the stack with no layer, so the calculation doesn't show which way it moves a threshold.", "threshold_shift_of_all_cells_V": {"mean": -0.076, "standard_error": 0.07, "cells": 124, "mean_from_the_stack_with_no_layer": 0.179}, "r2SCAN": {"vacuum_step_hafnia_less_silica_eV": -1.348, "slab_gap_eV": 4.229, "highest_filled_state_shares": {"O": 0.95, "Si": 0.0, "Hf": 0.05, "Ge": 0.0, "Zr": 0.0}, "lowest_empty_state_shares": {"O": 0.42, "Si": 0.01, "Hf": 0.16, "Ge": 0.07, "Zr": 0.34}, "threshold_shift_V": -0.201, "largest_force_left_eV_per_angstrom": 0.059, "dopants": {"Ge": {"effective_coordination_number": 4.11, "oxygen_bond_angstrom": 1.766, "share_of_its_oxygens_on_Si": 0.38, "share_of_its_oxygens_on_Hf": 0.38}, "Zr": {"effective_coordination_number": 4.52, "oxygen_bond_angstrom": 2.042, "share_of_its_oxygens_on_Si": 0.3, "share_of_its_oxygens_on_Hf": 0.5}}, "Si_O_Si_bridges": 42, "oxygens_on_one_Si": 12, "O_O_bonds": 0}, "structure_from_the_learned_potentials": {"cell_angstrom": [10.5, 10.5, 29.0], "elements": "O O Si O O O O O O O Si O O O Si Si O O Si Si O O Si Si O O Si O Si Si O Si Si Si Si Si O Si Si O Si O Si O O O O O Si O O O O O O Si O O O O O O O Si O O Si O O O O O Hf O O Hf O O O O O Hf Hf Hf O Hf O O O O Hf O O O Hf O O Hf Hf O O O O O O O Hf O O O Hf Hf Hf O O O O O O O O Hf O O O Hf Hf Hf O Hf O Hf O O Hf O O O O Hf Hf Hf O O O O O Ge O Ge O O Ge O O O Ge O Ge O O Zr O O Zr O O Ge", "tags": "010111010010110100001001011111000111000000000101000011110111110111111000211212212211112222212211112211211212211121122121221121121222211211221221111111111111111111111111", "positions_angstrom": [[8.918, 8.432, 8.225], [3.426, 0.036, 12.122], [9.775, 1.052, 6.991], [7.224, 9.644, 9.596], [9.827, 8.691, 10.465], [5.54, 0.896, 10.91], [4.837, 8.443, 7.823], [10.032, 10.018, 12.589], [6.283, 1.078, 8.439], [0.777, 1.049, 6.404], [6.7, 7.87, 12.06], [5.702, 6.305, 5.394], [1.157, 0.118, 10.544], [4.815, 6.79, 9.821], [7.134, 6.383, 6.267], [2.476, 9.839, 11.018], [3.78, 4.45, 5.14], [2.109, 9.531, 5.279], [1.842, 8.138, 6.12], [5.511, 2.351, 7.793], [7.732, 8.147, 13.278], [2.535, 3.349, 7.093], [4.111, 5.93, 5.79], [8.168, 4.623, 10.272], [6.579, 3.515, 7.57], [1.726, 8.589, 11.742], [0.572, 1.363, 9.713], [2.275, 3.84, 12.688], [0.102, 8.696, 11.86], [8.403, 8.572, 9.727], [4.159, 5.885, 7.414], [8.142, 3.76, 7.292], [2.794, 3.078, 8.662], [2.041, 1.887, 15.246], [2.54, 4.662, 11.292], [10.393, 5.847, 11.904], [8.94, 2.442, 6.692], [2.239, 0.499, 5.977], [9.228, 8.556, 6.634], [8.087, 7.658, 5.865], [5.133, 6.892, 8.257], [8.111, 5.044, 6.267], [3.501, 2.99, 5.829], [4.367, 2.756, 8.862], [4.866, 2.257, 6.319], [0.08, 2.408, 10.831], [2.849, 6.98, 5.471], [6.598, 5.02, 10.139], [3.508, 9.333, 8.152], [3.264, 0.193, 7.258], [6.653, 6.576, 7.809], [2.259, 8.384, 7.689], [7.563, 7.574, 10.719], [10.227, 7.301, 12.689], [3.355, 5.169, 18.328], [5.037, 0.06, 12.186], [0.204, 7.961, 6.177], [2.322, 4.138, 9.775], [8.055, 1.202, 10.709], [5.892, 6.49, 12.265], [5.638, 9.072, 12.024], [1.25, 3.328, 15.257], [8.663, 4.085, 8.803], [6.788, 0.636, 9.913], [3.427, 9.562, 9.739], [9.355, 5.686, 10.685], [5.385, 5.737, 10.921], [1.879, 1.809, 8.93], [1.434, 5.857, 11.378], [9.102, 10.183, 6.382], [2.8, 1.732, 5.046], [9.939, 0.973, 8.611], [10.312, 8.004, 23.527], [6.839, 0.055, 18.333], [8.539, 10.301, 20.294], [6.812, 2.756, 23.53], [3.352, 2.406, 18.291], [1.565, 4.049, 23.901], [3.312, 1.281, 22.14], [6.077, 8.252, 17.987], [10.31, 9.255, 21.944], [3.312, 2.755, 23.527], [4.989, 1.268, 18.656], [10.227, 9.006, 19.85], [3.402, 10.41, 18.448], [4.937, 6.536, 18.713], [8.562, 1.61, 23.954], [3.312, 6.532, 22.142], [6.813, 6.531, 22.141], [8.56, 9.299, 23.902], [8.562, 5.419, 22.429], [0.25, 7.243, 17.32], [10.313, 6.533, 22.138], [1.561, 1.608, 23.952], [1.654, 1.168, 18.56], [6.316, 2.934, 15.137], [7.872, 9.579, 15.95], [10.311, 3.676, 19.845], [3.312, 8.005, 23.529], [5.062, 1.609, 23.953], [1.563, 10.348, 20.286], [9.287, 1.528, 13.994], [10.311, 1.282, 22.141], [5.134, 10.403, 20.276], [8.59, 5.11, 20.163], [5.063, 6.859, 23.954], [1.658, 6.324, 18.599], [6.811, 9.254, 21.945], [10.311, 4.006, 21.947], [6.734, 5.603, 18.448], [6.782, 9.069, 19.819], [8.818, 1.079, 18.458], [6.813, 8.004, 23.528], [1.617, 5.153, 20.3], [10.223, 4.665, 13.039], [5.058, 4.05, 23.902], [8.558, 4.051, 23.904], [5.054, 7.851, 20.214], [6.812, 1.282, 22.142], [5.119, 2.635, 20.148], [8.564, 6.858, 23.954], [5.062, 0.168, 22.429], [0.131, 9.285, 15.097], [8.579, 7.869, 19.286], [3.312, 4.005, 21.944], [3.323, 3.751, 19.842], [6.784, 3.936, 19.787], [1.561, 0.169, 22.426], [5.027, 5.17, 20.296], [5.062, 5.419, 22.429], [5.061, 9.299, 23.902], [8.56, 0.17, 22.428], [6.812, 4.004, 21.946], [8.333, 1.665, 16.659], [3.25, 9.02, 19.833], [1.56, 9.299, 23.9], [1.619, 2.624, 20.117], [8.4, 2.594, 19.793], [3.312, 9.253, 21.944], [10.312, 2.755, 23.53], [0.055, 7.378, 15.385], [1.561, 5.419, 22.429], [1.561, 6.859, 23.954], [3.604, 2.251, 14.984], [3.256, 7.656, 18.277], [6.301, 2.902, 17.975], [1.504, 0.996, 13.987], [6.269, 9.538, 16.738], [5.767, 8.297, 15.422], [5.192, 1.604, 15.002], [5.574, 0.701, 13.572], [1.383, 6.045, 14.734], [7.376, 3.091, 16.539], [10.36, 10.246, 18.328], [10.433, 2.298, 18.363], [10.464, 5.057, 18.383], [1.244, 4.473, 13.976], [8.083, 3.72, 11.607], [7.459, 8.14, 14.98], [5.257, 0.524, 16.439], [1.373, 7.822, 19.919], [8.72, 6.048, 18.043], [1.685, 1.093, 16.564], [8.332, 4.511, 16.752], [9.076, 2.138, 12.069], [4.132, 4.878, 11.403], [8.596, 6.957, 15.66], [10.442, 0.234, 14.152]]}, "structure_after_r2SCAN": {"cell_angstrom": [10.5, 10.5, 29.0], "elements": "O O Si O O O O O O O Si O O O Si Si O O Si Si O O Si Si O O Si O Si Si O Si Si Si Si Si O Si Si O Si O Si O O O O O Si O O O O O O Si O O O O O O O Si O O Si O O O O O Hf O O Hf O O O O O Hf Hf Hf O Hf O O O O Hf O O O Hf O O Hf Hf O O O O O O O Hf O O O Hf Hf Hf O O O O O O O O Hf O O O Hf Hf Hf O Hf O Hf O O Hf O O O O Hf Hf Hf O O O O O Ge O Ge O O Ge O O O Ge O Ge O O Zr O O Zr O O Ge", "tags": "010111010010110100001001011111000111000000000101000011110111110111111000211212212211112222212211112211211212211121122121221121121222211211221221111111111111111111111111", "positions_angstrom": [[8.918, 8.432, 8.225], [3.423, -0.078, 12.15], [9.775, 1.052, 6.991], [7.198, 9.599, 9.584], [9.812, 8.648, 10.473], [5.515, 0.816, 10.918], [4.837, 8.443, 7.823], [10.029, 9.918, 12.617], [6.283, 1.078, 8.439], [0.777, 1.049, 6.404], [6.721, 7.79, 12.087], [5.702, 6.305, 5.394], [1.159, 0.096, 10.548], [4.827, 6.758, 9.824], [7.134, 6.383, 6.267], [2.459, 9.785, 11.02], [3.78, 4.45, 5.14], [2.109, 9.531, 5.279], [1.842, 8.138, 6.12], [5.511, 2.351, 7.793], [7.739, 8.021, 13.326], [2.535, 3.349, 7.093], [4.111, 5.93, 5.79], [8.168, 4.57, 10.286], [6.579, 3.515, 7.57], [1.702, 8.521, 11.705], [0.576, 1.343, 9.718], [2.296, 3.729, 12.672], [0.083, 8.604, 11.87], [8.391, 8.54, 9.728], [4.159, 5.885, 7.414], [8.142, 3.76, 7.292], [2.794, 3.078, 8.662], [2.021, 1.731, 15.291], [2.551, 4.597, 11.301], [10.4, 5.75, 11.938], [8.94, 2.442, 6.692], [2.239, 0.499, 5.977], [9.228, 8.556, 6.634], [8.087, 7.658, 5.865], [5.133, 6.892, 8.257], [8.111, 5.044, 6.267], [3.501, 2.99, 5.829], [4.367, 2.756, 8.862], [4.866, 2.257, 6.319], [0.058, 2.368, 10.844], [2.849, 6.98, 5.471], [6.602, 4.971, 10.136], [3.508, 9.333, 8.152], [3.264, 0.193, 7.258], [6.653, 6.576, 7.809], [2.259, 8.384, 7.689], [7.573, 7.533, 10.731], [10.225, 7.208, 12.701], [3.35, 4.966, 18.404], [5.034, -0.031, 12.201], [0.204, 7.961, 6.177], [2.316, 4.142, 9.765], [8.034, 1.136, 10.735], [5.9, 6.415, 12.266], [5.67, 8.998, 12.046], [1.252, 3.185, 15.243], [8.663, 4.085, 8.803], [6.766, 0.592, 9.914], [3.416, 9.537, 9.74], [9.36, 5.612, 10.723], [5.387, 5.687, 10.913], [1.886, 1.806, 8.946], [1.444, 5.782, 11.435], [9.102, 10.183, 6.382], [2.8, 1.732, 5.046], [9.939, 0.973, 8.611], [10.31, 7.768, 23.61], [6.835, -0.149, 18.395], [8.532, 10.087, 20.369], [6.809, 2.52, 23.612], [3.359, 2.206, 18.374], [1.562, 3.814, 23.984], [3.309, 1.045, 22.223], [6.051, 8.06, 18.055], [10.308, 9.02, 22.026], [3.309, 2.519, 23.61], [4.99, 1.067, 18.742], [10.228, 8.814, 19.926], [3.398, 10.208, 18.527], [4.938, 6.325, 18.797], [8.56, 1.374, 24.037], [3.309, 6.296, 22.225], [6.81, 6.295, 22.224], [8.558, 9.063, 23.984], [8.56, 5.183, 22.512], [0.298, 7.025, 17.337], [10.31, 6.298, 22.221], [1.558, 1.372, 24.035], [1.65, 0.979, 18.633], [6.288, 2.759, 15.234], [7.856, 9.41, 16.021], [10.3, 3.476, 19.929], [3.31, 7.769, 23.612], [5.059, 1.373, 24.036], [1.555, 10.134, 20.364], [9.259, 1.432, 14.015], [10.309, 1.046, 22.224], [5.136, 10.181, 20.348], [8.582, 4.894, 20.258], [5.06, 6.623, 24.036], [1.656, 6.125, 18.671], [6.808, 9.018, 22.028], [10.308, 3.77, 22.03], [6.741, 5.41, 18.548], [6.78, 8.856, 19.892], [8.811, 0.884, 18.527], [6.811, 7.768, 23.611], [1.615, 4.94, 20.374], [10.233, 4.536, 13.042], [5.055, 3.814, 23.985], [8.556, 3.815, 23.986], [5.068, 7.629, 20.301], [6.81, 1.046, 22.224], [5.119, 2.418, 20.231], [8.562, 6.622, 24.037], [5.059, -0.067, 22.511], [0.028, 9.156, 15.14], [8.588, 7.671, 19.325], [3.309, 3.769, 22.026], [3.32, 3.545, 19.919], [6.784, 3.731, 19.873], [1.558, -0.067, 22.509], [5.019, 4.95, 20.375], [5.059, 5.183, 22.512], [5.058, 9.063, 23.985], [8.558, -0.066, 22.511], [6.809, 3.768, 22.028], [8.348, 1.489, 16.727], [3.252, 8.817, 19.911], [1.557, 9.064, 23.982], [1.616, 2.414, 20.191], [8.39, 2.388, 19.868], [3.309, 9.018, 22.027], [10.309, 2.519, 23.612], [0.07, 7.243, 15.422], [1.558, 5.184, 22.512], [1.558, 6.623, 24.036], [3.59, 2.072, 15.034], [3.261, 7.457, 18.38], [6.312, 2.698, 18.058], [1.476, 0.824, 14.051], [6.253, 9.343, 16.804], [5.777, 8.104, 15.48], [5.176, 1.424, 15.061], [5.575, 0.589, 13.596], [1.379, 5.909, 14.726], [7.374, 2.902, 16.613], [10.359, 10.052, 18.403], [10.421, 2.105, 18.454], [10.446, 4.875, 18.48], [1.265, 4.339, 13.971], [8.058, 3.651, 11.61], [7.47, 7.98, 15.031], [5.241, 0.331, 16.488], [1.355, 7.613, 19.982], [8.719, 5.859, 18.097], [1.667, 0.973, 16.631], [8.309, 4.338, 16.81], [9.063, 2.08, 12.092], [4.141, 4.816, 11.392], [8.623, 6.798, 15.697], [10.386, 0.115, 14.196]]}, "run_times": ["melt and quench of 2 cells with the learned potential PET-MAD, 64 runs (168 atoms): 2,061 to 5,232 s each on 4 vCPUs (AMD EPYC, Intel Xeon).", "r²SCAN relaxation, 128 runs (168 atoms): 105 to 713 s each on 16 vCPUs (AMD EPYC, Intel Xeon).", "HSE06 single point, 3 runs (168 atoms): 410 to 518 s each on 16 vCPUs (AMD EPYC)."]}